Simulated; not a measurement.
{"formula": "Be2TeSe", "space_group": "P-4m2", "property": "surface energy and band edges", "of": {"face": "(1 0 0)", "terminations": ["BeSe, with BeTe at 1.92 Å beneath it as cut", "BeTe, with BeSe at 1.92 Å beneath it as cut"]}, "method": {"name": "r²SCAN on a slab, with HSE06 for the band edges that are marked so", "program": "dft", "known_error": "In our tests on ten faces, ionisation energies were on average 0.4 eV off in HSE06 and 0.8 in r²SCAN, and up to 1.1 and 1.7 too low (MgO), and seven faces' affinities 0.3 and 0.4 eV off on average, and up to 0.9 and 1.2; the surface energy is untested."}, "notes": ["The cut breaks 4.8 Be–Se (2.28 Å) and 4.8 Be–Te (2.41 Å) bonds per nm², for the two new faces together.", "The slab's two sides differ, so its energy and stress are their means, and any pair of numbers is in the order of the terminations.", "The slab is bare and stoichiometric. A learned potential (PET-OMat) chose its cut and starting positions, from which r²SCAN relaxed it, with its middle held. A reconstruction may have been missed.", "The remaining notes are on the crystal's structure and ground state.", "The gap in r²SCAN is typically 20 to 30% too narrow, by our tests.", "With spin–orbit coupling a gap in r²SCAN is usually too narrow, so it needn't be nearer the real one than the gap without."], "values": {"mean_surface_energy_J_per_m2": 0.45, "ionisation_energy_eV": [5.46, 5.72], "electron_affinity_eV": [3.17, 3.43], "ionisation_energy_hse06_eV": [5.71, 5.97], "electron_affinity_hse06_eV": [3.09, 3.35], "mean_tensile_surface_stress_averaged_over_directions_N_per_m": 0.4, "outer_atoms_move_out_from_slab_middle_A": [{"Be": -0.4, "Se": 0.01}, {"Be": -0.55, "Te": 0.22}]}, "structure": {"cell": {"a": 3.834, "c": 5.407}, "sites": [["Be", "2g", 0, 0.5, 0.2705], ["Te", "1a", 0, 0, 0], ["Se", "1c", 0.5, 0.5, 0.5]], "relaxed_in": "r²SCAN", "starting_structure": "a calculated one from the Open Quantum Materials Database", "slab": {"atoms": 24, "thickness_A": 23.0, "surface_cell": {"a": 3.83, "b": 5.41, "gamma": 90.0}}}, "ground_state": {"method": "r²SCAN", "program": "dft", "energy_above_hull_meV_per_atom": 42, "magnetic_order": "none"}, "notes_on_the_results": {"notes": ["The values leave out spin–orbit coupling, which takes the crystal's gap from 2.29 to 2.04 eV, and can move both band edges."]}, "run_times": {"this_property": ["The learned potential PET-OMat, first guess at the structure, which DFT may not use (4 atoms): 10 s on 4 vCPUs (AMD EPYC).", "The learned potential PET-OMat, screening and relaxations of candidate slabs, 4 runs (at most 128 atoms): from 42 s (1 face) to 2.0 min (12 faces) on 16 vCPUs, summing to 4.3 min.", "r²SCAN relaxation in a fixed cell, 6 runs (cell with vacuum): from 14 s (24 atoms, 15 k-points, 4 steps) to 22 s (40 atoms, 9 k-points, 4 steps) on 16 vCPUs (Intel Xeon), summing to 1.8 min.", "r²SCAN single point, 12 runs: from 11 s (4 atoms, 168 k-points) to 76 s (24 atoms, 24 k-points, cell with vacuum) on 4 vCPUs (Intel Xeon), summing to 8.1 min.", "r²SCAN single point, 5 runs: from 9 s (32 atoms, 16 k-points, cell with vacuum) to 2.2 min (56 atoms, 72 k-points, cell with vacuum) on 16 vCPUs, summing to 4.0 min.", "r²SCAN single point with band energies, 3 runs (cell with vacuum): from 36 s (24 atoms, 24 k-points, bands at 33 k-points) to 96 s (40 atoms, 12 k-points, bands at 22 k-points) on 16 vCPUs (Intel Xeon), summing to 3.6 min.", "r²SCAN single point with band energies (4 atoms, 108 k-points, bands at 1 k-point): 6 s on 4 vCPUs (Intel Xeon).", "HSE06 single point with band energies (4 atoms, 108 k-points, bands at 1 k-point): 6 s on 16 vCPUs (AMD EPYC).", "HSE06 single point, 3 runs (cell with vacuum): from 23 s (16 atoms, 12 k-points) to 65 s (28 atoms, 6 k-points) on 16 vCPUs (Intel Xeon), summing to 2.5 min.", "Together these used 4.9 vCPU-hours.", "These runs were for 4 cuts of its faces together."]}}